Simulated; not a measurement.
{"material": "amorphous SiO₂/largely crystalline HfO₂ with an oxide layer of Ti, at 3.6×10¹⁴ cations/cm²", "family": "thinner and thicker dipole layers between amorphous silica and largely crystalline hafnia", "design": {"dopant": "Ti", "codopant": null, "share": 50, "cations": 4}, "added_cations_1e14_per_cm2": {"Ti": 3.63}, "method": "Learned potentials made this structure. NEP89 quenched the two films, and PET-MAD relaxed them, and then, with every mass set to 25 u, melted the middle of the stack at 5000 K, held it at 3200 K for 4.5 ps, cooled it to 1400 K in 9 ps and then to 100 K, and relaxed it. r²SCAN at 500 eV (PAW, Γ point, dipole correction) then relaxed it for up to 12 steps, towards 0.12 eV/Å. Atoms tagged 0 stayed where the potentials put them, and those tagged 2 moved as one body. The undoped stacks' and crystalline oxides' values were calculated beforehand in the DFT code, with the same PAW files. A threshold shift is the vacuum step of a blank, which is the same stack with a layer of HfO₂, less this stack's. The blank's layer has as many cations as this one. What HSE06 adds to the blank is taken from a blank with eight. No cell was tested for whether bonds still join the silica to the hafnia.", "check_against_measurements": "At this dose the method failed its check. With La, Al and Y, mean shifts from the blank were 0.165 V off, where predicting no shift gives 0.166, though the three came out in the measured order. From the stack with no layer, which wasn't the check's zero, they were 0.05 V off. The measured values were interpolated or scaled from other doses, and the other elements and quantities are unchecked at this one. Measured with Ti alone, in other stacks: about +0.25 V for 1 nm of its oxide (Maeng et al., Applied Physics Letters 96, 082905, 2010).", "limits": "There is no silicon channel, gate metal or fixed charge, and the layer was put at the interface by hand. The potentials have no explicit long-range electrostatics. PET-MAD's energies favour large dipoles more than r²SCAN's do, so it probably exaggerates differences between layers. The slab's free faces can set its gap. The melt's height is fixed by an assumed volume for each oxide, which the added thickness mostly repeats.", "note": "This is one small glass. Its step scatters from glass to glass by 0.6 to 1.2 V, depending on the layer, so only the mean of many is a prediction. A state's shares are as the DFT code divides it among the atoms, and another division would give other shares.", "zero_of_the_shifts": "The blank only adds HfO₂ to HfO₂, which should shift nothing, yet its vacuum step lies 0.21 ± 0.05 V from that of the stack with no layer, for an unknown cause. So the zero of these shifts is unsure by about that much, and those from the blank were mostly more negative than the measured ones. This layer's mean shift is negative from the blank and positive from the stack with no layer, so the calculation doesn't show which way it moves a threshold.", "threshold_shift_of_all_cells_V": {"mean": -0.083, "standard_error": 0.065, "cells": 126, "mean_from_the_stack_with_no_layer": 0.122}, "r2SCAN": {"vacuum_step_hafnia_less_silica_eV": -1.938, "slab_gap_eV": 2.949, "highest_filled_state_shares": {"O": 0.95, "Si": 0.04, "Hf": 0.0, "Ti": 0.01}, "lowest_empty_state_shares": {"O": 0.22, "Si": 0.01, "Hf": 0.03, "Ti": 0.74}, "threshold_shift_V": 0.27, "largest_force_left_eV_per_angstrom": 0.135, "dopants": {"Ti": {"effective_coordination_number": 3.79, "oxygen_bond_angstrom": 1.829, "share_of_its_oxygens_on_Si": 0.36, "share_of_its_oxygens_on_Hf": 0.64}}, "Si_O_Si_bridges": 45, "oxygens_on_one_Si": 7, "O_O_bonds": 0}, "structure_from_the_learned_potentials": {"cell_angstrom": [10.5, 10.5, 28.0], "elements": "O O O Si O O Si O O Si Si Si O O Si Si O Si O Si O Si Si Si O O Si O Si O O O Si Si O O Si O O Si O O Si O O O O O O O O O O Si O Si Si O O Si O O O O O O O O Si O O O O O O O Hf Hf Hf Hf Hf Hf O Hf O Hf O O O O Hf O Hf O O O Hf O O Hf O O O O O O Hf Hf O O O O Hf Hf O O O O O O O O O O Hf O O O O O Hf Hf Hf Hf O Hf O Hf O O O O O Hf Ti Ti O O O O O Ti O O Ti O", "tags": "100100001000001110111101111100100010100001000010111100110001100001110101211222212111111212221122221122111111212121212111212221212211222212121221111111111111", "positions_angstrom": [[0.976, 0.205, 13.081], [1.394, 6.51, 7.572], [8.62, 4.161, 5.314], [0.37, 8.226, 11.191], [8.257, 10.079, 8.854], [5.277, 7.773, 5.786], [3.845, 8.242, 6.354], [9.301, 0.424, 6.752], [4.838, 8.376, 10.306], [4.896, 7.31, 9.064], [1.675, 0.043, 8.94], [8.517, 4.153, 8.442], [9.757, 8.275, 7.486], [2.667, 0.768, 7.903], [8.383, 9.851, 10.462], [6.904, 2.032, 11.211], [5.531, 1.757, 12.036], [6.628, 7.547, 6.64], [4.422, 5.892, 9.753], [2.272, 10.444, 12.021], [3.99, 2.203, 9.992], [7.307, 7.668, 12.298], [4.367, 3.67, 6.357], [4.42, 8.223, 11.869], [9.892, 9.526, 10.965], [9.713, 4.584, 11.962], [8.21, 4.766, 11.425], [8.709, 7.08, 16.239], [2.022, 5.938, 6.189], [6.277, 7.185, 8.207], [7.584, 8.512, 10.943], [3.202, 4.806, 6.222], [3.911, 0.792, 6.892], [8.727, 9.536, 7.403], [6.537, 2.454, 9.678], [3.847, 7.892, 7.958], [10.358, 0.661, 14.146], [3.892, 2.138, 5.934], [4.679, 3.568, 7.946], [0.535, 7.675, 8.292], [0.061, 2.708, 6.483], [7.548, 3.358, 11.863], [7.195, 4.681, 5.984], [7.486, 8.92, 6.572], [1.434, 8.998, 8.536], [0.747, 5.16, 5.472], [8.267, 8.042, 13.528], [3.81, 9.864, 6.111], [0.175, 7.29, 9.833], [7.805, 0.686, 11.185], [5.807, 8.218, 12.792], [2.968, 1.512, 12.383], [7.202, 4.192, 7.522], [10.064, 4.243, 6.134], [7.396, 6.071, 11.987], [3.609, 5.442, 11.121], [5.148, 2.332, 8.875], [7.341, 6.294, 5.923], [0.371, 0.977, 8.738], [4.065, 2.388, 11.599], [2.164, 0.315, 10.426], [2.702, 7.331, 5.6], [9.688, 4.899, 7.585], [8.979, 2.593, 8.559], [5.714, 4.137, 5.506], [1.807, 8.8, 11.624], [4.114, 4.035, 11.788], [8.249, 4.907, 9.82], [9.943, 1.676, 7.607], [3.806, 6.741, 12.123], [5.21, 1.019, 7.888], [3.828, 9.632, 12.531], [10.047, 0.802, 22.686], [3.062, 7.199, 18.345], [1.982, 1.672, 17.6], [1.298, 3.195, 20.67], [3.05, 4.612, 21.151], [1.298, 1.949, 22.258], [8.303, 7.194, 22.261], [9.706, 5.385, 16.94], [6.55, 4.613, 21.151], [10.091, 0.274, 17.206], [3.287, 2.98, 14.928], [8.312, 8.11, 18.573], [2.011, 5.308, 10.906], [3.101, 0.071, 17.135], [10.176, 7.04, 18.316], [8.309, 8.443, 20.678], [6.515, 3.429, 14.629], [1.299, 5.722, 20.871], [10.05, 9.858, 21.164], [1.301, 8.444, 20.678], [1.254, 3.215, 18.566], [10.083, 9.621, 19.002], [10.053, 8.49, 22.64], [3.049, 8.492, 22.634], [8.299, 1.947, 22.256], [3.047, 3.245, 22.626], [2.962, 9.72, 19.037], [8.22, 2.957, 18.566], [10.048, 3.243, 22.631], [4.798, 0.474, 20.867], [1.268, 9.526, 17.014], [6.62, 7.089, 18.422], [6.662, 9.594, 19.044], [4.873, 9.441, 17.293], [4.878, 8.017, 18.654], [1.387, 3.483, 15.135], [4.801, 5.726, 20.863], [1.523, 4.78, 13.672], [6.546, 3.243, 22.622], [3.084, 3.997, 19.033], [3.047, 9.86, 21.16], [6.495, 0.24, 17.288], [3.054, 6.049, 22.679], [6.606, 1.737, 18.667], [8.301, 0.47, 20.872], [9.96, 4.399, 18.926], [9.124, 1.617, 13.713], [4.661, 1.543, 17.169], [3.048, 0.804, 22.682], [1.136, 4.445, 16.897], [1.297, 0.472, 20.873], [4.796, 3.2, 20.667], [6.548, 9.861, 21.159], [9.831, 4.27, 15.12], [6.55, 6.05, 22.678], [8.35, 9.56, 17.146], [8.305, 3.195, 20.67], [8.301, 5.723, 20.867], [8.318, 2.907, 15.073], [4.96, 3.187, 18.54], [4.797, 1.95, 22.252], [4.802, 7.196, 22.257], [10.05, 6.048, 22.683], [10.05, 4.61, 21.155], [6.572, 9.167, 15.301], [1.301, 7.195, 22.262], [6.576, 4.253, 19.114], [6.552, 8.492, 22.631], [5.029, 4.067, 16.797], [4.8, 8.448, 20.675], [6.546, 0.803, 22.68], [1.367, 8.225, 18.598], [5.064, 9.972, 14.33], [0.748, 5.47, 12.228], [10.015, 1.871, 18.445], [8.18, 4.146, 16.967], [9.745, 9.929, 15.079], [3.546, 9.969, 15.206], [8.194, 1.527, 16.601], [4.981, 2.834, 15.495], [0.049, 7.146, 12.364], [0.527, 1.577, 15.382], [8.316, 8.588, 15.247], [5.69, 0.999, 14.956]]}, "structure_after_r2SCAN": {"cell_angstrom": [10.5, 10.5, 28.0], "elements": "O O O Si O O Si O O Si Si Si O O Si Si O Si O Si O Si Si Si O O Si O Si O O O Si Si O O Si O O Si O O Si O O O O O O O O O O Si O Si Si O O Si O O O O O O O O Si O O O O O O O Hf Hf Hf Hf Hf Hf O Hf O Hf O O O O Hf O Hf O O O Hf O O Hf O O O O O O Hf Hf O O O O Hf Hf O O O O O O O O O O Hf O O O O O Hf Hf Hf Hf O Hf O Hf O O O O O Hf Ti Ti O O O O O Ti O O Ti O", "tags": "100100001000001110111101111100100010100001000010111100110001100001110101211222212111111212221122221122111111212121212111212221212211222212121221111111111111", "positions_angstrom": [[1.124, 0.004, 13.066], [1.394, 6.51, 7.572], [8.62, 4.161, 5.314], [0.466, 8.223, 11.15], [8.257, 10.079, 8.854], [5.277, 7.773, 5.786], [3.845, 8.242, 6.354], [9.301, 0.424, 6.752], [4.927, 8.357, 10.318], [4.896, 7.31, 9.064], [1.675, 0.043, 8.94], [8.517, 4.153, 8.442], [9.757, 8.275, 7.486], [2.667, 0.768, 7.903], [8.466, 9.856, 10.459], [6.959, 2.029, 11.168], [5.587, 1.77, 11.979], [6.628, 7.547, 6.64], [4.441, 5.889, 9.747], [2.392, 10.374, 11.978], [3.994, 2.192, 9.987], [7.444, 7.63, 12.339], [4.367, 3.67, 6.357], [4.51, 8.171, 11.87], [9.998, 9.539, 10.919], [9.794, 4.606, 11.971], [8.29, 4.744, 11.425], [9.037, 6.91, 16.336], [2.022, 5.938, 6.189], [6.277, 7.185, 8.207], [7.71, 8.511, 11.014], [3.202, 4.806, 6.222], [3.911, 0.792, 6.892], [8.727, 9.536, 7.403], [6.554, 2.463, 9.65], [3.847, 7.892, 7.958], [10.616, 0.5, 14.206], [3.892, 2.138, 5.934], [4.679, 3.568, 7.946], [0.535, 7.675, 8.292], [0.061, 2.708, 6.483], [7.645, 3.326, 11.836], [7.195, 4.681, 5.984], [7.486, 8.92, 6.572], [1.434, 8.998, 8.536], [0.747, 5.16, 5.472], [8.386, 7.96, 13.606], [3.81, 9.864, 6.111], [0.189, 7.266, 9.829], [7.873, 0.689, 11.171], [5.92, 8.171, 12.816], [3.028, 1.466, 12.384], [7.202, 4.192, 7.522], [10.064, 4.243, 6.134], [7.477, 6.043, 12.02], [3.657, 5.425, 11.121], [5.148, 2.332, 8.875], [7.341, 6.294, 5.923], [0.371, 0.977, 8.738], [4.11, 2.365, 11.591], [2.192, 0.32, 10.416], [2.702, 7.331, 5.6], [9.688, 4.899, 7.585], [8.979, 2.593, 8.559], [5.714, 4.137, 5.506], [1.954, 8.734, 11.493], [4.131, 4.011, 11.781], [8.28, 4.912, 9.824], [9.943, 1.676, 7.607], [3.924, 6.692, 12.15], [5.21, 1.019, 7.888], [3.93, 9.574, 12.52], [10.427, 0.232, 22.706], [3.498, 6.602, 18.422], [2.105, 0.916, 17.7], [1.678, 2.625, 20.69], [3.43, 4.043, 21.171], [1.678, 1.38, 22.278], [8.684, 6.624, 22.281], [10.061, 5.022, 16.982], [6.93, 4.044, 21.17], [10.72, -0.227, 17.312], [3.576, 2.986, 14.916], [8.695, 7.692, 18.526], [2.056, 5.353, 10.893], [3.517, -0.493, 17.171], [10.568, 6.555, 18.358], [8.689, 7.874, 20.698], [6.75, 3.262, 14.602], [1.68, 5.153, 20.89], [10.431, 9.289, 21.184], [1.681, 7.874, 20.697], [1.544, 2.678, 18.547], [10.552, 9.116, 19.018], [10.434, 7.921, 22.66], [3.429, 7.923, 22.654], [8.679, 1.378, 22.276], [3.427, 2.675, 22.646], [3.358, 9.137, 19.073], [8.494, 2.514, 18.544], [10.428, 2.674, 22.651], [5.178, -0.096, 20.887], [1.733, 8.874, 17.012], [7.056, 6.593, 18.408], [7.044, 9.054, 19.082], [5.268, 8.918, 17.347], [5.302, 7.47, 18.677], [1.646, 3.356, 14.989], [5.181, 5.157, 20.882], [1.675, 4.79, 13.64], [6.927, 2.674, 22.642], [3.399, 3.365, 19.028], [3.427, 9.291, 21.18], [6.858, -0.199, 17.402], [3.434, 5.48, 22.699], [6.909, 1.233, 18.835], [8.681, -0.099, 20.891], [10.334, 3.881, 18.962], [9.307, 1.371, 13.836], [4.979, 1.05, 17.138], [3.429, 0.234, 22.702], [1.435, 3.969, 16.907], [1.677, -0.098, 20.893], [5.176, 2.631, 20.687], [6.929, 9.292, 21.179], [10.083, 4.086, 15.119], [6.931, 5.481, 22.698], [8.755, 9.312, 17.239], [8.685, 2.625, 20.689], [8.682, 5.154, 20.887], [8.518, 2.718, 15.138], [5.297, 2.642, 18.563], [5.178, 1.38, 22.272], [5.182, 6.627, 22.277], [10.43, 5.479, 22.703], [10.431, 4.04, 21.175], [6.953, 9.244, 15.4], [1.681, 6.626, 22.282], [6.906, 3.757, 19.136], [6.932, 7.923, 22.651], [5.388, 3.621, 16.891], [5.18, 7.879, 20.695], [6.927, 0.234, 22.7], [1.817, 7.636, 18.634], [5.294, 9.717, 14.268], [0.828, 5.505, 12.239], [10.251, 1.402, 18.391], [8.512, 3.859, 17.032], [10.139, 9.74, 15.207], [3.87, 9.491, 15.256], [8.13, 1.368, 16.606], [5.248, 2.588, 15.432], [0.158, 7.2, 12.379], [0.907, 1.451, 15.294], [8.641, 8.448, 15.332], [5.628, 0.858, 14.547]]}, "run_times": ["melt and quench of 2 cells with the learned potential PET-MAD, 64 runs (156 atoms): 2,020 to 5,730 s each on 4 vCPUs (AMD EPYC, Intel Xeon).", "r²SCAN relaxation, 128 runs (156 atoms): 102 to 724 s each on 16 vCPUs (AMD EPYC, Intel Xeon).", "HSE06 single point, 4 runs (156 atoms): 364 to 575 s each on 16 vCPUs (AMD EPYC)."]}